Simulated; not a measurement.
{"film": "amorphous In–Nb oxide (In:Nb = 5:1)", "defect": "an oxygen vacancy", "series": "Oxygen vacancies in amorphous In–Nb oxide (In:Nb = 5:1), from site to site", "method": "Plane-wave PAW DFT in our DFT code, at the one k-point (¼, ¼, ¼) and at the film's own fixed lattice. r²SCAN found the structures, with the middle of a smooth cutoff at 330 eV in the searches and then at 540 eV. HSE06, DD-PBE0 and HISS are single points at those structures, at 510 eV. DD-PBE0 has 1/ε∞ = 0.242 of exact exchange, by the film's calculated ε∞, and HISS is a double range-separated hybrid. An even number of electrons was relaxed without spin, and then tested for a lower magnetic state in r²SCAN, but in the hybrids' single points only at saddles with a narrow gap, and where Nb has about a fifth or more of r²SCAN's highest filled level. \"HSE06, relaxed\" is no single point, but has each structure converged again in HSE06. At each charge DFT relaxed starting structures about the site, and for a full shell that stayed there a learned potential proposed more. The lowest form at the site was taken, which needn't be the lowest in the cell. Where hops were searched, it then settled, step by step, into any lower minimum that it reaches with its electrons kept, either over less than 0.2 eV or, if that minimum is no hop away, by a way no higher than its lowest hop. Values are for the settled form unless they say otherwise. No search was made for single electrons on one or two Nb ions, which r²SCAN may not hold. A vacancy lies at that O site of the perfect film which is left over when all O are matched to those by the least movement, so it can move while trapped electrons stay on some of the same metals. An ionised one often settles at another site, and its main level then includes that move. Annealing, which wasn't done, would let an ionised one find lower sites and the glass close up further about it, and so raise its levels. Where no other start held two electrons, some moved metals or an O by 1 to 3 Å to make room for them, and how fast such a form arises is unknown. A formation energy has the Fermi level at the conduction edge, counts O from ½O₂ and H from ½H₂ at rest, and has Kumagai and Oba's correction for a charge's images. A level (q/q′) is the Fermi level at which those charges tie. Levels are counted from the same method's conduction edge in the perfect cell, with its atoms at rest, so a negative one is in the gap and a positive one in the band. That edge is at Γ, from a 2×2×2 mesh. Electrons that spread over more than a quarter of the atoms are the band's, and give no value. Atoms' shares and charges, lengths and harmonic wavenumbers are r²SCAN's. A free energy adds the ideal gas and three modes for each atom that comes or goes, and no other change in the film's vibrations or edges. To see whether the glass itself had relaxed, each full shell's form was undone, with any missing O put back in the best of up to 25 holes. A form one hop away wasn't, and may include such a gain. It's the end of one of the lowest few hops, and others may end lower. A metal counts as bonded to O and to H within 2.65 and 2.45 Å for In and 2.65 and 2.35 Å for Nb. A bond to O is broken or made if it passes that by 0.15 Å on both sides. Coordinates are in Å from the O, the vacant site, the H or the middle of two H.", "film's_making": "The film is modelled by 6 cubic and periodic cells of 160 atoms, with no surface and no hydrogen of their own. They're fully oxidised (In at +3, Nb at +5), so no cation dopes them, and they have no carriers. A learned potential cooled each from a melt, at 30 K/ps from 1,900 to 700 K, at no pressure. Its cations began mixed at random, and cells so small can't show whether they would separate. r²SCAN relaxed the cells to zero pressure, though a cube keeps a shear stress, mostly of 1 to 2 GPa, and aged them: it put a vacancy (neutral, and +2) or a proton at each O, or a hydride beside each metal atom, relaxed, undid that and relaxed again, and kept forms that were over 0.04 eV lower with no O–O or metal–metal bond. A wider search can still find lower ones. A sputtered or ALD film isn't made so, and its structure may differ.", "known_errors": "A random sample of defects was repeated, across some tens of amorphous oxides of In or Sn with various other cations. At the same structures, 34 r²SCAN levels differed in VASP by 0.03 eV, and 70 formation energies by 0.05 (root mean squares; 2 and 4% of the gap). From each method's conduction edge, 136 levels lay on average 0.53 eV higher in r²SCAN than in the RPA with G₀W₀'s edge, and 0.38 higher in HSE06 (20 and 14% of G₀W₀'s gap). DD-PBE0's and HISS's differed from the RPA's by 2 and 4% of it (root mean squares), though their gaps are 19 and 23% wider. None of those was a one-electron level, or that of a hydroxyl's own search. The following tests are of the same methods in amorphous In–Ga–Zn oxides, and not in this film. At 34 sites r²SCAN's search was repeated with twice the effort and another seed. Of their 60 forms, 49 kept their energy within 0.05 eV. Seven came out lower, by up to 0.4 eV (about 30% of r²SCAN's gap), and four higher, by up to 0.75. Forms in five compositions were relaxed again in cells eight times as large, in r²SCAN at the lower cutoff and with no new search. Some bare vacancies then gave their electrons to the band, and fell by 0.4 to 1.5 eV (30% of r²SCAN's gap or more), so the small cell can hold forms that a film wouldn't. They were all three neutral ones whose filled level lay within 0.3 eV of the conduction edge, three of 13 from there to 0.7, and seven of nine at +1 within 0.6, but none of 13 deeper forms. With electrons kept at the defect, 39 levels moved by 0.05 eV (root mean square; 4% of that gap), and 81 formation energies by 0.06, but 20 others, in which more than five atoms move over 0.5 Å, by 0.18 (15%). Where the ionised vacancy barely stays at its site, how far it settles depends on the search. ", "lab_check": "Nothing that this method gives for defects in this film has been checked against measurements. Against six measured amorphous oxides with Sn or Mg, HSE06's gaps were on average 31% too narrow, and HISS's and DD-PBE0's 12 and 15% off (root mean squares). What follows is of the same method in oxides of In, Ga and Zn alone. We found no measured thermodynamic level or formation energy of this defect in an amorphous film, so those and their trends with composition are unchecked. In crystalline ZnO, each method makes the vacancy deep, with no stable +1 charge, as is observed. Its filled level's depth there was 32% (1.0 eV) less than its absorption peak's energy in HSE06, which misses our bar of 0.8 eV, and 9 to 11% less in DD-PBE0 and HISS. With no bar set, 53 neutral vacancies' filled levels in amorphous InGaZnO₄ were compared with the mean optical depths of states in two sorts of transistor, which were put down to vacancies only by comparison with DFT. On average HSE06's were 17 and 31% too shallow, DD-PBE0's 36 and 13% too deep, and HISS's within 15%. HSE06's gap of amorphous InGaZnO₄ is 21% under measured ones, and DD-PBE0's and HISS's are 8 to 9% over.", "cell": {"atoms": "In50 Nb10 O100", "side_Å": 12.79, "film's_density_g/cm³": 6.45}, "site": "cell 5, site 90 (In4), an O that was chosen at random, apart from its cell's others", "that_O_in_the_perfect_film": {"its_metals_(and_how_many_O_each_has)": "In at 2.06 Å (5 O), In at 2.22 Å (5 O), In at 2.23 Å (5 O), In at 2.25 Å (6 O)", "Bader_charge_e": -1.26, "electron's_potential_energy_over_the_mean_at_O_eV": -0.26, "atoms_within_3.5_Å_xyz": "O 0.00 0.00 0.00; In 0.17 1.87 -0.86; In -1.94 -0.64 -0.86; In -0.15 0.71 2.10; In 0.95 -1.75 -1.05; O 0.53 -2.51 0.81; O -0.61 -1.01 -2.56; O -2.36 -1.19 1.12; O -0.91 2.52 1.19; O -2.46 1.31 -0.91; O 1.73 1.48 2.11; O 2.62 -0.82 -1.81; O 2.24 2.18 -1.04; O 0.15 -1.18 3.23"}, "cell's_gap_eV": {"r²SCAN": 1.86, "HSE06": 2.85, "DD-PBE0": 3.49, "HISS": 3.79, "HSE06, relaxed": 2.92}, "calculated_static_permittivity_in_the_correction": 19.2, "charges": [{"charge": "+2", "starting_structures": "27, of which 4 went to another place or bonding", "film's_change": {"furthest_move": "In by 1.41 Å", "move_over_0.5_Å": "6 In and 7 O", "bonds_broken": "5 In–O and 1 Nb–O", "bonds_made": "8 In–O and 1 Nb–O"}, "atoms_within_3.5_Å_xyz": "O -1.43 0.88 -0.14; In -1.46 -1.18 -0.42; In 0.29 1.73 -0.79; O 0.31 -2.15 0.29; O -0.49 -1.10 -2.49; In 1.25 -2.05 -1.56; O 1.78 1.54 2.04; O 2.27 1.97 -0.98; O -2.49 -1.51 1.30; O 2.68 -0.66 -1.88; O 0.23 -1.13 3.21; O 0.50 1.80 -2.93", "formation_energy_eV": {"r²SCAN": 3.14, "HSE06": 3.24, "DD-PBE0": 3.83, "HISS": 4.24, "HSE06, relaxed": 3.29}, "of_which_the_images'_correction_in_r²SCAN_eV": 0.09, "a_lower_form_one_hop_away": {"hop": "the vacancy moves", "barrier_in_r²SCAN_eV": 0.66, "formation_energy_eV": {"r²SCAN": 2.96, "HSE06": 3.05, "DD-PBE0": 3.64, "HISS": 4.06, "HSE06, relaxed": 3.08}}}, {"charge": "+1", "starting_structures": "4, of which 1 gave electrons to the conduction band", "trapped_electrons": {"of_the_highest_filled_level": "In with 4 O has 35% (and gains 0.50 e), In with 5 O has 4% (and gains 0.08 e)", "closest_of_those_metals": "In–In at 3.56 Å, against 3.70 in the perfect film"}, "film's_change": {"furthest_move": "In by 1.43 Å", "move_over_0.5_Å": "1 In and 1 O", "bonds_broken": "2 In–O", "bonds_made": "3 In–O"}, "trapped_electrons'_Kohn–Sham_level_eV": {"r²SCAN": -0.75, "HSE06": -1.21, "DD-PBE0": -1.83, "HISS": -1.71, "HSE06, relaxed": -1.54}, "formation_energy_eV": {"r²SCAN": 3.76, "HSE06": 3.83, "DD-PBE0": 4.12, "HISS": 4.61, "HSE06, relaxed": 3.84}, "of_which_the_images'_correction_in_r²SCAN_eV": 0.04}, {"charge": "0", "starting_structures": "32, of which 2 gave electrons to the conduction band", "trapped_electrons": {"of_the_highest_filled_level": "In with 3 O has 28% (and gains 0.81 e), In with 4 O has 10% (and gains 0.26 e)", "closest_of_those_metals": "In–In at 2.94 Å, against 3.27 in the perfect film"}, "film's_change": {"furthest_move": "In by 1.37 Å", "move_over_0.5_Å": "1 In and 3 O", "bonds_broken": "2 In–O", "bonds_made": "3 In–O"}, "atoms_within_3.5_Å_xyz": "In 0.39 1.45 -0.83; In -1.76 -0.55 -0.81; In 1.01 -1.85 -1.21; O 0.45 -2.35 0.70; O -2.37 -1.20 1.07; O -0.56 -1.06 -2.61; O 1.77 1.48 2.03; O -2.95 1.09 -0.68; O 2.62 -0.77 -1.86; O 2.31 2.18 -1.08; In -1.13 -2.35 2.21", "trapped_electrons'_Kohn–Sham_level_eV": {"r²SCAN": -1.03, "HSE06": -1.57, "DD-PBE0": -2.19, "HISS": -2.07, "HSE06, relaxed": -1.67}, "formation_energy_eV": {"r²SCAN": 3.23, "HSE06": 2.94, "DD-PBE0": 2.94, "HISS": 3.27, "HSE06, relaxed": 2.92}, "a_lower_form_one_hop_away": {"hop": "the vacancy moves", "barrier_in_r²SCAN_eV": 1.0, "formation_energy_eV": {"r²SCAN": 2.63, "HSE06": 2.37, "DD-PBE0": 2.37, "HISS": 2.74}}}], "level_(+2/0)_from_the_conduction_edge_eV": {"r²SCAN": 0.05, "HSE06": -0.15, "DD-PBE0": -0.44, "HISS": -0.49, "HSE06, relaxed": -0.18}, "that_level_with_the_lower_forms_one_hop_away_eV": {"r²SCAN": -0.16, "HSE06": -0.34, "DD-PBE0": -0.63, "HISS": -0.66}, "stable_charge_at_the_conduction_edge,_before_any_hop": {"r²SCAN": "+2", "HSE06": "0", "DD-PBE0": "0", "HISS": "0", "HSE06, relaxed": "0"}, "those_methods_agree_on_it": false, "levels_with_every_charge_at_the_chosen_site_eV": {"(+2/+1)": {"r²SCAN": 0.62, "HSE06": 0.59, "DD-PBE0": 0.3, "HISS": 0.37, "HSE06, relaxed": 0.55}, "(+1/0)": {"r²SCAN": -0.52, "HSE06": -0.89, "DD-PBE0": -1.18, "HISS": -1.34, "HSE06, relaxed": -0.91}}, "correlation_energy_U_there,_the_second_electron's_level_less_the_first's_eV": {"r²SCAN": -1.14, "HSE06": -1.49, "DD-PBE0": -1.48, "HISS": -1.7, "HSE06, relaxed": -1.46}, "notes": ["In r²SCAN, the other charge is the stable one after that hop."], "note_on_the_runs": "A run of rough relaxations has up to four, with the time of all and the steps of the longest.", "run_times": ["rough r²SCAN relaxations of a search, in our DFT code, 35 runs (159 to 160 atoms): 65 to 1,957 s each on 4 vCPUs (AMD EPYC, AMD EPYC 9755, Intel Xeon).", "relaxations with a learned potential, and not DFT, 2 runs (159 atoms): 7 to 8 s each on one shared H100.", "r²SCAN relaxation and single point, in our DFT code, 4 runs (159 to 160 atoms): 442 to 906 s each on 8 vCPUs (AMD EPYC, Intel Xeon).", "single points in HSE06, DD-PBE0, HISS, with the search for lower states, in our DFT code, 4 runs (159 to 160 atoms): 42 to 158 s each on one H100.", "HSE06 relaxation and single point, in our DFT code, 4 runs (159 to 160 atoms): 22 to 60 s each on one H100.", "the molecule O₂ in each method, in our DFT code (2 atoms): 290 s on 8 vCPUs (AMD EPYC).", "r²SCAN force constants by finite differences, in our DFT code (160 atoms): 406 s on 8 vCPUs (Intel Xeon).", "single points in r²SCAN, HSE06, DD-PBE0, HISS, with the search for lower states, in our DFT code (160 atoms): 129 s on one H100.", "single points in HSE06, with the search for lower states, in our DFT code (160 atoms): 37 s on one H100."]}